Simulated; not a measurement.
{"formula": "NaLi2Sb", "space_group": "Fm-3m", "property": "lattice thermal conductivity", "of": {"temperature_K": 600}, "method": {"name": "the phonons' Boltzmann equation with three-phonon, four-phonon and isotope scattering, and wave-like tunnelling between branches, on forces from r²SCAN", "program": "The DFT code, phono3py 4.13 and FourPhonon 1.3, with our own scripts for the force constants", "known_error": "In our tests near 300 K, some in PBEsol, crystals that were too anharmonic for this method or had imaginary modes came out at 0.3 to 4 times the measured value."}, "notes": ["The crystal is taken as perfectly ordered, and any mixing of its elements on one kind of site, as in a solid solution, would usually lower the conductivity, and greatly if their masses differ widely.", "Wavevectors q are in the reciprocal axes of the conventional cell.", "The values leave out spin–orbit coupling.", "The remaining notes are on the crystal's structure and ground state.", "With spin–orbit coupling a gap in r²SCAN is usually too narrow, so it needn't be nearer the real one than the gap without."], "caution": "Some of these results are doubtful; see the notes after them.", "values": {"conductivity_W_per_m_K": null}, "structure": {"cell": {"a": 6.809}, "sites": [["Na", "4a", 0, 0, 0], ["Li", "8c", 0.25, 0.25, 0.25], ["Sb", "4b", 0.5, 0.5, 0.5]], "relaxed_in": "r²SCAN", "starting_structure": "a calculated one from the Materials Project"}, "ground_state": {"method": "r²SCAN", "program": "dft", "energy_above_hull_meV_per_atom": 0, "magnetic_order": "none"}, "notes_on_the_results": {"notes": ["The conductivity isn't settled, since in displacements as large as thermal motion's at 600 K the cubic forces are 30.2% of the harmonic ones, and we trust force constants of the lattice at rest only up to 30%. Its phonons' widths are on average 6.4% of their frequencies. The fitted force constants give no imaginary phonon.", "The solution itself came to 1.54 W/(m K), as a mean over directions. That and the figures below may be far off, and count as no values. In our tests, crystals that were too anharmonic mostly came out at 0.4 to 0.9 times their measured conductivities, but CuI at 4 times. The force constants were fitted to the forces in 72 randomly displaced supercells, with Born charges found by perturbation theory with r²SCAN.", "The heat capacity is 2.05 MJ/(m³ K). In displacements as large as classical thermal motion's, the cubic forces are 30% of the harmonic ones. The strongest bonds set that figure, which says little of a loosely held atom. Over all the modes, most of which carry little heat, the phonons' widths are on average 6.4% of their frequencies, and would be 2.0% without four-phonon scattering. Four-phonon collisions make 39% of the scattering of those that carry the heat.", "Half of the heat is carried by phonons below 67 cm⁻¹, and nine tenths below 108, in a spectrum that reaches 363 and whose widest gap runs from 176 to 263. Half is carried by free paths of over 6.9 nm, in modes that hold 2.9% of the heat capacity. Half is carried by phonons that are faster than 2.3 km/s, and half by those that live longer than 2.9 ps. These medians follow whichever modes still carry the heat, so more scattering can raise them.", "By frequency, 16% of the heat is carried below 40 cm⁻¹, and from there, in steps of 20 cm⁻¹, the shares are 22, 28, 21, 4, 3 and 2%, with 4% above 160. By branch, counted from the lowest at each wavevector, the first 6 carry 28, 31, 31, 1, 1 and 4%, and the other 6 together 4%.", "These are the 8 modes with the largest shares of the heat on this mesh of 3,375 wavevectors, each with its number of equivalent wavevectors, its frequency, speed and lifetime, and their joint share: branch 3 at q = (1/5, 1/15, 1/15), ×24, 46 cm⁻¹, 4.1 km/s, 4.8 ps, 2.9%; branch 3 at q = (1/15, 1/15, 1/15), ×8, 27 cm⁻¹, 4.6 km/s, 7.6 ps, 2.7%; branch 3 at q = (1/5, 1/5, 1/15), ×24, 62 cm⁻¹, 3.8 km/s, 4.4 ps, 2.0%; branch 3 at q = (2/15, 0, 0), ×6, 26 cm⁻¹, 3.9 km/s, 11 ps, 2.0%; branch 3 at q = (4/15, 2/15, 0), ×24, 60 cm⁻¹, 3.6 km/s, 4.7 ps, 1.9%; branch 2 at q = (1/3, 1/5, 1/15), ×48, 56 cm⁻¹, 2.7 km/s, 4.2 ps, 1.9%; branch 3 at q = (1/3, 1/5, 1/15), ×48, 77 cm⁻¹, 3.1 km/s, 2.3 ps, 1.4%; branch 1 at q = (1/5, 1/15, 1/15), ×24, 28 cm⁻¹, 2.8 km/s, 5.1 ps, 1.4%. The modes nearest Γ also stand for the longer waves that the mesh misses, so their shares, and those of the lowest frequencies, depend on the mesh. The four-phonon rates are sampled at random, so the lifetime and share of a mode that is scattered mostly that way can be far off.", "It would be 158% higher without four-phonon scattering, 1% higher with one isotope of each element, and 1% higher by relaxation times. The rise without four-phonon scattering is more than those collisions' share suggests, partly since it rests on modes with little other scattering, which are sampled coarsely. Tunnelling between modes gives 13% of it, or 0.20 W/(m K), which is left out of the shares of the heat above. Our own correction for the longest sound waves, which phono3py's mesh samples poorly, gives 5% of the conductivity. In grains of 100 nm, whose walls scatter every phonon, it is 1.42 W/(m K), or 92% as much. That includes 0.20 W/(m K) of tunnelling, which was calculated again with the walls' scattering added to the modes' widths. Of the heat in those grains, tunnelling aside, half is carried below 69 cm⁻¹ and nine tenths below 114, and the lowest three branches carry 89%. Tunnelling isn't calculated again for the mean values without four-phonon scattering and with one isotope of each element, but is held at 0.20 W/(m K).", "By the fitted force constants, the lowest optical mode at Γ is 137 cm⁻¹, with 73% of its kinetic energy on Na and 21% on Sb; and the lowest mode of the waves that double the cell, at L, is 74 cm⁻¹, moving the atoms mostly across the wavevector, with 98% of its kinetic energy on Sb. A mode can be low because its atoms are heavy, so these shares needn't show which atom is held most loosely.", "At 600 K its phonons are strongly damped. Heat then also shifts their frequencies, which is left out, and can change the value by a third or more.", "A separate calculation of its harmonic spectrum, by frozen waves, found no imaginary mode at its own wavevectors.", "The remaining notes are on the crystal's structure and ground state.", "Without spin–orbit coupling, a narrow gap in r²SCAN of a compound of Sb, Te, Hg or Tl can be too wide as well as too narrow."]}, "run_times": {"this_property": ["Drawing of randomly displaced supercells: 1 s on 4 vCPUs (AMD EPYC).", "r²SCAN single point, 70 runs: from 6 s (16 atoms, 16 k-points) to 19 s (28 atoms, 16 k-points) on 4 vCPUs (AMD EPYC), summing to 14 min.", "r²SCAN single point, 6 runs (32 atoms): from 7 s (16 k-points) to 13 s (36 k-points) on 16 vCPUs (AMD EPYC), summing to 59 s.", "r²SCAN DFPT permittivity and Born charges with their ground state (4 atoms, 6×6×6 k-mesh, further k-points of its own for the field's response): 13 s on 4 vCPUs (AMD EPYC).", "phono3py and FourPhonon, phonon Boltzmann transport with three-phonon scattering and randomly sampled four-phonon processes, after a fit of force constants to given forces (4 atoms, 3,375 three-phonon q-points): 1.8 min on 16 vCPUs (AMD EPYC).", "Together these used 1.7 vCPU-hours."]}}